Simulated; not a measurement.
{"formula": "Sr6FeRu2O12", "space_group": "C2/m", "property": "relaxed structure and formation energy", "method": {"name": "r²SCAN+U (U = 2.5 eV on Fe)", "program": "dft", "known_error": "On oxides and halides with a U in our tests, it missed measured formation enthalpies by 0.03 eV per atom and volumes by 1% on average. Its competing phases and elements may have used any of our builds. Put on one zero, their energies agreed within 0.13 meV per atom in nine of ten, but about one magnetic run in fifty ended in another state."}, "notes": ["A learned potential took the relaxation's first steps, and DFT finished it. No distortion of lower symmetry was looked for, except any that an order of spins or orbitals brings, so the crystal may be unstable against one.", "The hull is built from a list of measured and predicted phases of these elements, in the same method. Most of those were relaxed by a learned potential and then loosely by DFT, which in a few left the potential's cell as it was.", "The energies of the metals with a U, and of O₂, F₂ and Cl₂, each have a shift that is fitted to measured formation enthalpies.", "The states at the Fermi level are averaged over about 0.1 eV.", "A label such as Sr1 counts that element's sites, in the structure's order.", "The formation energy is relative to fcc Sr (ferromagnetic in r²SCAN, unlike the real metal; the moments lower that metal by about 8 meV per Sr atom), Fe's fitted energy, hcp Ru and O₂'s fitted energy.", "Our list of phases has no other structure of this formula, so none was compared.", "The calculation leaves out spin–orbit coupling, which is strong on Ru, and can change or remove the moments, and with them the order and any gap.", "r²SCAN+U can choose the wrong magnetic order, or give one to a crystal that really has none."], "caution": "Some of these results are doubtful; see the notes after them.", "structure": {"cell": {"a": 16.671, "b": 5.555, "c": 6.84, "beta": 113.97}, "sites": [["Sr", "4i", 0.1157, 0, 0.7113], ["Sr", "4i", 0.2109, 0, 0.2867], ["Sr", "4i", 0.4521, 0, 0.7142], ["Fe", "2a", 0, 0, 0], ["Ru", "4i", 0.3337, 0, 0.0005], ["O", "4e", 0.25, 0.25, 0], ["O", "4i", 0.0546, 0, 0.3237], ["O", "4i", 0.2801, 0, 0.6816], ["O", "4i", 0.3857, 0, 0.3179], ["O", "8j", 0.0841, 0.254, -0.0003]], "relaxed_in": "r²SCAN+U (U = 2.5 eV on Fe)", "before_relaxation": {"source": "a guess, made by putting other elements into another crystal's structure, and relaxing or resizing it with learned potentials", "space_group": "C2/m", "cell": {"a": 16.569, "b": 5.519, "c": 6.892, "beta": 113.58}, "sites": [["Sr", "4i", 0.1146, 0, 0.7096], ["Sr", "4i", 0.2109, 0, 0.2907], ["Sr", "4i", 0.4517, 0, 0.7114], ["Fe", "2a", 0, 0, 0], ["Ru", "4i", 0.3336, 0, 0.0002], ["O", "4e", 0.25, 0.25, 0], ["O", "4i", 0.0545, 0, 0.3244], ["O", "4i", 0.2811, 0, 0.6801], ["O", "4i", 0.3871, 0, 0.3185], ["O", "8j", 0.0842, 0.2526, 0.0003]]}}, "values": {"formation_energy_eV_per_atom": -2.512, "energy_above_hull_meV_per_atom": 0, "band_gap_eV": 0.0, "states_at_fermi_level_per_eV_per_atom": 0.25, "unenhanced_sommerfeld_coefficient_mJ_per_K2_per_mol_of_atoms": 0.58, "density_g_per_cm3": 5.6, "volume_Å3_per_atom": 13.78, "magnetic_order": "ferromagnetic", "kind_of_order_is_decided_in_this_method": false, "net_moment_μB_per_formula_unit": 10.0, "dimensions_of_bonding": 3, "is_polar": false, "nearest_neighbours_Å": {"Ru–O": 1.94, "Fe–O": 1.99, "Sr–O": 2.42}, "neighbours": {"Sr1, Sr2 and Sr3": "9 O at 2.42 to 2.83 Å", "Fe": "6 O (4 at 1.99 and 2 at 2.02 Å) [FeO₆ octahedron]", "Ru": "6 O at 1.94 to 1.99 Å [RuO₆ octahedron]", "O1": "2 Ru at 1.97 Å (180° apart) and 4 Sr at 2.69 Å", "O2": "1 Fe at 2.02 Å and 5 Sr (1 at 2.42 and 4 at 2.72 to 2.79 Å)", "O3 and O4": "1 Ru at 1.98 to 1.99 Å and 5 Sr (1 at 2.47 to 2.48 and 4 at 2.78 to 2.83 Å)", "O5": "1 Ru at 1.94 Å, 1 Fe at 1.99 Å (Ru–O–Fe 180°) and 4 Sr (1 at 2.64 and 3 at 2.65 Å)"}, "shortest_distances_of_other_pairs_Å": {"Sr–Fe": 3.26, "Sr–Ru": 3.3, "Sr–Sr": 3.57, "Fe–Ru": 3.93, "Ru–Ru": 3.93}, "lowest_mixture_of_other_formulas": [{"formula": "Sr10FeRu4O20", "space_group": "I4/m", "share_of_atoms": 0.556, "formation_energy_eV_per_atom": -2.485, "structure_is_by_analogy": true}, {"formula": "Sr4FeRuO8", "space_group": "Cmmm", "share_of_atoms": 0.444, "formation_energy_eV_per_atom": -2.541, "structure_is_from": "the Materials Project"}], "energy_above_that_mixture_meV_per_atom": -2}, "notes_on_the_results": {"notes": ["Through its 9 O, Sr1 shares faces with 5 Sr, 1 Fe and 3 Ru, edges with 4 Sr, and corners with 8 Sr and 1 Fe. Through its 9 O, Sr2 shares faces with 5 Sr, 1 Fe and 3 Ru, edges with 4 Sr, and corners with 8 Sr and 1 Ru. Through its 9 O, Sr3 shares faces with 5 Sr, 2 Fe and 2 Ru, edges with 4 Sr, and corners with 8 Sr and 1 Ru. Through its 6 O, Fe shares faces with 8 Sr, and corners with 2 Sr and 4 Ru. Through its 6 O, Ru shares faces with 8 Sr, and corners with 2 Sr, 2 Fe and 2 Ru (Ru–O–Ru 180°).", "The relaxed crystal is itself among the listed phases, one built by analogy with a form of Sr₆ZnRu₂O₁₂.", "The magnetic order is undecided, since the lowest states are too close to rank with confidence.", "Occupations of the d shells' natural orbitals, out of 1 for each spin, with U = 2.5 eV on Fe: Fe, majority 1.00 × 3, 0.98 × 2 and minority 0.28, 0.20, 0.16, 0.12 × 2.", "The electrons with a U may settle in several states, and this is the lowest that a search found in this cell.", "The crystal comes out as a metal with its U, which suits insulators: a U favours moments, and an order of charges or orbitals that would open a gap can be missed."]}, "run_times": {"relaxation_and_ground_state": ["The learned potential PET-OMat, first guess at the structure, which DFT may not use (21 atoms): 8 s on 4 vCPUs (Intel Xeon).", "r²SCAN+U single point, 5 runs (21 atoms, spin-polarised): from 10 s (24 k-points, light settings) to 37 s (36 k-points) on 4 vCPUs (AMD EPYC), summing to 2.0 min.", "r²SCAN+U single point, 23 runs: from 8 s (21 atoms, 100 k-points, light settings) to 6.6 min (84 atoms, 90 k-points, spin-polarised) on 16 vCPUs (AMD EPYC), summing to 19 min.", "r²SCAN+U search for the lowest filling of the orbitals, 2 runs (21 atoms, 9 k-points, spin-polarised, light settings): 17 to 23 s each on 4 vCPUs (AMD EPYC).", "r²SCAN+U relaxation, 4 runs (spin-polarised): from 53 s (21 atoms, 144 k-points, 6 steps) to 8.4 min (84 atoms, 40 k-points, 11 steps) on 16 vCPUs (AMD EPYC), summing to 13 min.", "r²SCAN+U single point with band energies, 2 runs (21 atoms, 320 k-points, spin-polarised): 52 s (bands at 36 k-points) and 83 s (bands at 216 k-points) on 16 vCPUs (AMD EPYC).", "Together these used 9.2 vCPU-hours."]}}